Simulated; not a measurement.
{"formula": "Rb2Zn2Si8O19", "space_group": "C2", "property": "spin–orbit splittings at the band edges", "method": {"name": "r²SCAN with spin–orbit coupling", "program": "dft", "known_error": "In our tests on 11 semiconductors with no atom heavier than tellurium, r²SCAN's split-off energies were typically 5% under the measured ones (in Carrier and Wei, arXiv:cond-mat/0403409), while its gaps are usually too narrow, and its spin splittings have had only one test against measurement (Sakano et al., arXiv:1205.3005)."}, "notes": ["The bands, and so the gap, were made self-consistent with spin–orbit coupling, with no atom moved.", "Coordinates of k are in the reciprocal axes of the conventional cell.", "The remaining notes are on the crystal's structure and ground state.", "The gap in r²SCAN is typically 20 to 30% too narrow, by our tests."], "structure": {"cell": {"a": 13.892, "b": 5.143, "c": 12.504, "beta": 107.36}, "sites": [["Rb", "4c", 0.129, 0, 0.1509], ["Zn", "4c", 0.2008, 0.0213, 0.911], ["Si", "4c", 0.0003, 0.6659, 0.3329], ["Si", "4c", 0.0736, 0.5178, 0.9239], ["Si", "4c", 0.1275, 0.1746, 0.43], ["Si", "4c", 0.2008, 0.9201, 0.6572], ["O", "2a", 0, 0.6019, 0], ["O", "4c", 0.0142, 0.6359, 0.7996], ["O", "4c", 0.0432, 0.3994, 0.3967], ["O", "4c", 0.0803, 0.9001, 0.3753], ["O", "4c", 0.0856, 0.2101, 0.9231], ["O", "4c", 0.1036, 0.7323, 0.6424], ["O", "4c", 0.1691, 0.1512, 0.5643], ["O", "4c", 0.1811, 0.6697, 0.9686], ["O", "4c", 0.2166, 0.2371, 0.3761], ["O", "4c", 0.246, 0.0247, 0.7815]], "relaxed_in": "r²SCAN", "starting_structure": "a guess, made by putting other elements into another crystal's structure, and relaxing or resizing it with learned potentials"}, "values": {"r²SCAN_gap_without_the_coupling_eV": 4.95, "r²SCAN_gap_with_the_coupling_eV": 4.95, "valence_top_at": "near k = (0.88, 0.37, −0.5)", "conduction_bottom_at": "Γ", "valence_spin_splitting_meV": 4, "conduction_spin_splitting_meV": 0, "conduction_spin_splitting_coefficient_α_eV_Å": "under 0.05"}, "ground_state": {"method": "r²SCAN", "program": "dft", "energy_above_hull_meV_per_atom": 1, "magnetic_order": "none"}, "notes_on_the_results": {"notes": ["Without the coupling, neither edge is a threefold level that lies clear of the other bands, so no split-off energy is given.", "Spins at the valence edge: the band's two branches lie 3.8 meV apart. The edge is a valley away from the k-points at which time reversal makes them meet, so it has no linear coefficient. Of such points the band comes nearest to the edge at the zone-boundary point k = (0.5, 0.5, −0.5), 28 meV lower, near which its branches part by 2αk, with α of 0.15 eV Å roughly along [0 1 0] and next to nothing across it.", "Spins at the conduction edge: the band's two branches lie within 1 meV of each other. Near Γ they have no splitting that is linear in k, or one with a coefficient under 0.05 eV Å."]}, "run_times": {"this_property": ["r²SCAN+SOC single point with band energies (31 atoms, 30 k-points, with a search for the band edges over many further k-points): 2.1 min on 16 vCPUs (Intel Xeon)."]}}